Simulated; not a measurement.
{"formula": "LaCoIrGe2", "space_group": "I-4m2", "property": "orbital make-up of the electronic states", "method": {"name": "r²SCAN, with Löwdin's projections of the states", "program": "our DFT code", "known_error": "In our tests on 61 crystals, our DFT code and VASP agreed within 0.05 eV on a centre and 1 point on a share nine times in ten, but another choice of orbitals often changes a share by 10 to 60% of itself, and typically moves a centre by 0.1 eV, or by 0.3 for an early metal's d and 0.7 for a metal's p."}, "notes": ["Our DFT code projects the states on free atoms' orbitals, made orthogonal by Löwdin's method, and our own script averages over energy, so counts and shares are approximate.", "A shell's centre is the mean energy of the middle 80% of its filled states, over all its element's atoms, and its marks are the means around their 10% and 90% points. Its count includes its share of the bonds, so a formally empty shell has one too.", "Energies are from the Fermi level, and states are counted down to −12 eV, or −17 for La 5d, Ge 4s and Ge 4p. A shell may have gaps between its marks, so its centre is a mean and needn't be a level. Weight in a distant band can pull a mark far out, and the centre too.", "Densities of states are of both spins, and are converged to about 5%, except beside narrow peaks and in dips. Those at the Fermi level are averaged over about 0.1 eV, so beside a steep edge they take in its tail.", "The rest of the states lies in shells that aren't named, such as most elements' outer s, or in no orbital, as between the atoms. Most metals' empty p shells aren't projected on, so their neighbours' counts and shares take in part of that weight.", "The d shell of La is wide enough to take in part of the neighbours' states, so its weight in the filled states and at the Fermi level can be too high.", "The f shell of La is empty in the free atom, so its count is mixed in from other states, and its weight in the filled states and at the Fermi level depends much on the projection.", "These states are calculated without spin–orbit coupling, which would split Ir 5d.", "The remaining notes are on the crystal's structure and ground state.", "r²SCAN puts the magnetic metals Cr, Fe and Co too low in energy beside many of their compounds, so one that has been made can seem unstable, most of all where that element is among its competing phases."], "caution": "The crystal's structure or ground state is in some doubt; see the notes after the results.", "structure": {"cell": {"a": 4.219, "c": 10.268}, "sites": [["La", "2a", 0, 0, 0], ["Co", "2c", 0, 0.5, 0.25], ["Ir", "2d", 0, 0.5, 0.75], ["Ge", "4e", 0, 0, 0.3667]], "relaxed_in": "r²SCAN", "starting_structure": "a calculated one from the Alexandria database"}, "values": {"filled_shells": {"La 5d": {"electrons_per_atom": 2.2, "centre_eV": -2.79, "lower_mark_eV": -8.3, "upper_mark_eV": -0.3}, "La 4f": {"electrons_per_atom": 0.2, "centre_eV": -1.97, "lower_mark_eV": -5.4, "upper_mark_eV": -0.2}, "Co 3d": {"electrons_per_atom": 7.9, "centre_eV": -1.89, "lower_mark_eV": -3.5, "upper_mark_eV": -0.7}, "Ir 5d": {"electrons_per_atom": 8.1, "centre_eV": -3.11, "lower_mark_eV": -5.3, "upper_mark_eV": -1.1}, "Ge 4s": {"electrons_per_atom": 1.4, "centre_eV": -9.36, "lower_mark_eV": -10.6, "upper_mark_eV": -4.8}, "Ge 4p": {"electrons_per_atom": 2.9, "centre_eV": -3.61, "lower_mark_eV": -6.3, "upper_mark_eV": -1.1}}, "states_at_the_fermi_level_per_eV_per_atom": 0.54, "mean_states_per_eV_per_atom_in_ranges_from_the_fermi_level": {"−1.5 to 0 eV": 0.85, "−0.3 to 0 eV": 0.64, "0 to 0.3 eV": 0.52, "0 to 1.5 eV": 0.52}, "shares_at_the_fermi_level_percent": {"Co 3d": 26, "La 5d": 24, "Ge 4p": 19, "Ir 5d": 18, "La 4f": 3, "Ge 4s": 2, "the rest": 8}, "states_at_the_fermi_level_per_eV_per_atom_of_its_element": {"La 5d": 0.65, "La 4f": 0.081, "Co 3d": 0.71, "Ir 5d": 0.47, "Ge 4s": 0.031, "Ge 4p": 0.26}}, "ground_state": {"method": "r²SCAN", "program": "our DFT code", "energy_above_hull_meV_per_atom": 26, "magnetic_order": "antiferromagnetic"}, "notes_on_the_results": {"notes": ["Within 1.5 eV of the Fermi level the density of states, per eV and atom and averaged over about 0.1 eV, is highest (1.29) at −0.95 eV. It stays above half of that from −1.88 to −0.68 eV, which reaches beyond those 1.5 eV. Within 1.5 eV of the Fermi level it is lowest (0.39) at +0.65 eV.", "The remaining notes are on the crystal's structure and ground state.", "Only some starts reach its moments, and DFT often gives such a metal moments that the real one lacks, so this one's may not be real."]}, "run_times": {"this_property": ["Our DFT code, r²SCAN single point with density of states (10 atoms, 294 k-points, 1,859-point k-mesh for the density of states, spin-polarised): 2.3 min on 16 vCPUs (AMD EPYC)."]}}